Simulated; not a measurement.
{"material": "amorphous SiO₂/largely crystalline HfO₂ with an oxide layer of 50% Li and 50% Mg", "family": "dipole layers between amorphous silica and largely crystalline hafnia", "design": {"dopant": "Li", "codopant": "Mg", "share": 50}, "added_cations_1e14_per_cm2": {"Li": 3.63, "Mg": 3.63}, "method": "Learned potentials made this structure. NEP89 quenched the two films, and PET-MAD relaxed them, and then, with every mass set to 25 u, melted the middle of the stack at 5000 K, held it at 3200 K for 4.5 ps, cooled it to 1400 K in 9 ps and then to 100 K, and relaxed it. r²SCAN at 500 eV (PAW, Γ point, dipole correction) then relaxed it for up to 12 steps, towards 0.12 eV/Å. Atoms tagged 0 stayed where the potentials put them, and those tagged 2 moved as one body. The undoped stacks' and crystalline oxides' values were calculated beforehand in the DFT code, with the same PAW files. A threshold shift is the vacuum step of a blank, which is the same stack with a layer of HfO₂, less this stack's.", "check_against_measurements": "This method missed its check: for six elements, differences between mean shifts were 0.32 V off, where 0.25 was allowed and predicting no change gives 0.44. That supports a large change's direction, and not its size. The other quantities are unchecked. No measured shift was compared for Li.", "limits": "There is no silicon channel, gate metal or fixed charge, and the layer was put at the interface by hand. The potentials have no explicit long-range electrostatics. PET-MAD's energies favour large dipoles more than r²SCAN's do, so it probably exaggerates differences between layers. The slab's free faces can set its gap. The melt's height is fixed by an assumed volume for each oxide, which the added thickness mostly repeats.", "note": "This is one small glass. Its step scatters from glass to glass by 0.6 to 1.2 V, depending on the layer, so only the mean of many is a prediction. A state's shares are as the DFT code divides it among the atoms, and another division would give other shares.", "zero_of_the_shifts": "The blank only adds HfO₂ to HfO₂, which should shift nothing, yet its vacuum step lies 0.26 ± 0.05 V from that of the stack with no layer, for an unknown cause. So the zero of these shifts is unsure by about that much, and those from the blank were mostly more negative than the measured ones.", "threshold_shift_of_all_cells_V": {"mean": -0.678, "standard_error": 0.085, "cells": 128, "mean_from_the_stack_with_no_layer": -0.414}, "r2SCAN": {"vacuum_step_hafnia_less_silica_eV": -1.172, "slab_gap_eV": 3.893, "highest_filled_state_shares": {"Si": 0.0, "O": 0.93, "Hf": 0.07, "Li": 0.01, "Mg": 0.0}, "lowest_empty_state_shares": {"Si": 0.0, "O": 0.43, "Hf": 0.56, "Li": 0.01, "Mg": 0.01}, "threshold_shift_V": -0.308, "largest_force_left_eV_per_angstrom": 0.265, "dopants": {"Li": {"effective_coordination_number": 3.52, "oxygen_bond_angstrom": 2.063, "share_of_its_oxygens_on_Si": 0.25, "share_of_its_oxygens_on_Hf": 1.0}, "Mg": {"effective_coordination_number": 3.76, "oxygen_bond_angstrom": 1.989, "share_of_its_oxygens_on_Si": 0.62, "share_of_its_oxygens_on_Hf": 0.69}}, "Si_O_Si_bridges": 39, "oxygens_on_one_Si": 18, "O_O_bonds": 0}, "structure_from_the_learned_potentials": {"cell_angstrom": [10.5, 10.5, 28.0], "elements": "Si O Si O O O O O O Si O O Si O O O Si O O O Si O O O Si O O O O O Si O Si Si Si Si Si Si O O O O O Si Si O O O Si O O Si O Si Si O O Si O Si O O O O Si O O O O O Si O O Hf O O O O O O O O Hf Hf O Hf O O Hf O O O O O O O O O Hf Hf Hf Hf Hf Hf Hf O Hf O O O O O Hf Hf Hf Hf O O O Hf O O O Hf O O O Hf O O O O O Hf Hf O O O O Hf O Hf O O O O Li Li Mg O O Li Mg O O Mg Mg Li", "tags": "00101001100001000111111100000101000011100011011011010110011001000110111021122122111211212121211222121211122111121121221122221122221212211212122111111111111111", "positions_angstrom": [[4.132, 8.754, 5.99], [2.688, 8.373, 5.289], [7.444, 6.38, 14.047], [7.721, 10.191, 6.352], [9.577, 6.485, 17.501], [3.812, 10.216, 6.598], [1.936, 1.716, 6.109], [6.982, 2.846, 10.54], [1.529, 4.247, 11.634], [5.612, 3.394, 6.702], [0.353, 2.418, 8.199], [10.269, 0.332, 6.705], [8.254, 7.881, 8.526], [9.523, 2.952, 10.351], [8.756, 3.938, 7.961], [3.432, 5.638, 8.409], [9.342, 2.672, 8.792], [8.422, 0.979, 11.613], [4.876, 8.24, 15.375], [5.437, 4.941, 10.645], [4.828, 7.676, 16.894], [7.976, 7.209, 9.957], [8.889, 5.63, 14.021], [1.516, 6.31, 10.149], [0.407, 1.832, 6.66], [3.043, 1.366, 8.378], [9.001, 9.326, 8.509], [4.945, 4.82, 6.279], [0.233, 7.231, 5.61], [6.019, 5.597, 14.324], [9.237, 6.753, 6.049], [3.347, 7.988, 9.894], [8.638, 3.799, 6.334], [2.546, 6.866, 9.034], [3.883, 5.871, 6.854], [1.753, 7.31, 6.136], [7.151, 7.78, 11.217], [3.613, 2.284, 14.492], [2.175, 1.611, 10.873], [9.83, 2.774, 5.833], [2.514, 5.866, 5.958], [5.71, 3.415, 8.307], [8.576, 3.41, 12.695], [8.305, 2.558, 11.366], [7.04, 8.724, 6.132], [4.442, 2.526, 10.331], [10.048, 9.834, 12.976], [8.46, 1.379, 8.314], [5.642, 3.553, 9.936], [0.4, 7.728, 15.326], [4.424, 7.41, 6.878], [4.239, 8.905, 10.872], [5.634, 8.903, 5.328], [2.028, 2.741, 12.006], [8.538, 10.225, 12.593], [9.16, 6.843, 7.672], [8.917, 5.226, 5.621], [3.488, 1.322, 9.919], [8.019, 8.954, 11.801], [3.354, 1.25, 6.81], [6.888, 8.104, 7.654], [6.981, 6.733, 12.46], [7.098, 3.296, 6.037], [4.581, 2.198, 6.298], [8.854, 0.055, 7.464], [4.537, 3.311, 15.337], [5.726, 8.284, 10.724], [1.863, 7.658, 7.756], [3.273, 6.183, 12.325], [0.665, 2.411, 12.824], [1.881, 5.871, 11.674], [8.114, 7.74, 5.386], [8.979, 1.431, 22.657], [3.757, 9.517, 14.381], [3.928, 6.316, 16.98], [6.17, 1.429, 22.707], [8.98, 4.933, 22.655], [5.524, 3.749, 17.972], [1.24, 3.18, 20.896], [3.735, 8.43, 22.658], [2.811, 9.471, 16.366], [1.758, 9.65, 14.085], [0.818, 9.569, 16.005], [10.274, 10.178, 22.284], [10.252, 0.912, 15.375], [3.847, 2.77, 18.571], [3.73, 1.436, 22.653], [9.414, 9.441, 16.886], [7.607, 1.43, 21.184], [2.48, 3.25, 17.29], [3.771, 6.679, 20.698], [7.424, 1.928, 16.335], [8.986, 8.432, 22.658], [3.341, 2.829, 12.971], [2.146, 1.862, 15.045], [3.727, 4.933, 22.659], [6.169, 4.929, 22.708], [3.765, 3.187, 20.698], [5.475, 4.935, 16.22], [5.024, 6.68, 22.284], [8.109, 7.899, 17.099], [2.359, 4.931, 21.182], [7.632, 3.274, 17.894], [10.042, 5.165, 18.914], [2.945, 10.1, 18.3], [6.49, 3.18, 20.895], [10.277, 6.68, 22.28], [7.379, 1.389, 19.002], [7.455, 8.501, 19.014], [4.729, 0.996, 17.948], [7.856, 4.936, 19.111], [9.016, 3.179, 20.701], [0.848, 2.515, 16.517], [8.291, 0.337, 15.726], [7.607, 4.93, 21.184], [10.258, 4.311, 13.21], [9.019, 10.179, 20.7], [0.92, 4.931, 22.705], [1.07, 0.465, 17.548], [6.293, 10.219, 18.592], [0.92, 1.429, 22.711], [6.176, 8.432, 22.71], [6.493, 10.179, 20.892], [5.019, 3.18, 22.282], [4.713, 8.809, 18.091], [2.122, 8.516, 19.054], [6.495, 6.682, 20.897], [5.027, 10.178, 22.282], [1.243, 10.181, 20.896], [3.77, 10.177, 20.701], [1.479, 5.096, 19.07], [9.02, 6.682, 20.698], [4.159, 10.407, 10.279], [2.362, 8.431, 21.184], [2.356, 1.431, 21.185], [2.556, 1.396, 19.209], [3.932, 9.002, 12.463], [1.246, 6.682, 20.89], [6.263, 6.88, 17.185], [10.27, 3.179, 22.284], [0.304, 4.107, 15.132], [7.612, 8.43, 21.185], [0.927, 8.429, 22.707], [6.916, 9.741, 16.777], [4.475, 0.879, 14.527], [7.823, 7.553, 15.106], [5.547, 1.627, 16.053], [10.421, 10.269, 19.191], [5.113, 5.661, 12.363], [9.814, 3.468, 17.763], [0.603, 6.281, 12.642], [6.48, 6.434, 19.02], [0.489, 8.132, 13.41], [7.378, 4.566, 16.406], [7.664, 0.024, 13.919], [10.097, 5.982, 15.641], [0.721, 0.744, 13.656], [2.602, 6.636, 18.553]]}, "structure_after_r2SCAN": {"cell_angstrom": [10.5, 10.5, 28.0], "elements": "Si O Si O O O O O O Si O O Si O O O Si O O O Si O O O Si O O O O O Si O Si Si Si Si Si Si O O O O O Si Si O O O Si O O Si O Si Si O O Si O Si O O O O Si O O O O O Si O O Hf O O O O O O O O Hf Hf O Hf O O Hf O O O O O O O O O Hf Hf Hf Hf Hf Hf Hf O Hf O O O O O Hf Hf Hf Hf O O O Hf O O O Hf O O O Hf O O O O O Hf Hf O O O O Hf O Hf O O O O Li Li Mg O O Li Mg O O Mg Mg Li", "tags": "00101001100001000111111100000101000011100011011011010110011001000110111021122122111211212121211222121211122111121121221122221122221212211212122111111111111111", "positions_angstrom": [[4.132, 8.754, 5.99], [2.688, 8.373, 5.289], [7.332, 6.389, 14.016], [7.721, 10.191, 6.352], [9.25, 6.352, 17.492], [3.812, 10.216, 6.598], [1.936, 1.716, 6.109], [6.866, 2.435, 10.555], [1.422, 4.073, 11.507], [5.612, 3.394, 6.702], [0.353, 2.418, 8.199], [10.269, 0.332, 6.705], [8.254, 7.881, 8.526], [9.409, 2.903, 10.362], [8.756, 3.938, 7.961], [3.432, 5.638, 8.409], [9.342, 2.672, 8.792], [8.65, 1.005, 11.967], [4.506, 8.172, 15.293], [5.71, 4.794, 10.684], [4.491, 7.568, 16.796], [7.934, 7.318, 9.997], [8.786, 5.647, 13.992], [1.485, 6.194, 10.064], [0.407, 1.832, 6.66], [3.043, 1.366, 8.378], [9.001, 9.326, 8.509], [4.945, 4.82, 6.279], [0.233, 7.231, 5.61], [5.902, 5.584, 14.184], [9.237, 6.753, 6.049], [3.094, 8.118, 9.883], [8.638, 3.799, 6.334], [2.546, 6.866, 9.034], [3.883, 5.871, 6.854], [1.753, 7.31, 6.136], [6.93, 7.859, 11.136], [3.338, 2.171, 14.48], [2.112, 1.44, 10.845], [9.83, 2.774, 5.833], [2.514, 5.866, 5.958], [5.71, 3.415, 8.307], [8.366, 3.484, 12.617], [8.218, 2.47, 11.396], [7.04, 8.724, 6.132], [4.327, 2.557, 10.319], [9.418, 9.287, 12.878], [8.46, 1.379, 8.314], [5.668, 3.408, 9.949], [0.184, 7.585, 15.304], [4.424, 7.41, 6.878], [4.101, 8.87, 10.874], [5.634, 8.903, 5.328], [1.851, 2.575, 11.966], [8.071, 10.098, 12.531], [9.16, 6.843, 7.672], [8.917, 5.226, 5.621], [3.474, 1.265, 9.924], [7.211, 9.427, 11.36], [3.354, 1.25, 6.81], [6.888, 8.104, 7.654], [7.061, 6.97, 12.48], [7.098, 3.296, 6.037], [4.581, 2.198, 6.298], [8.854, 0.055, 7.464], [4.267, 3.23, 15.274], [5.371, 7.826, 10.754], [1.863, 7.658, 7.756], [3.206, 5.994, 12.18], [0.476, 2.282, 12.772], [1.797, 5.682, 11.572], [8.114, 7.74, 5.386], [8.551, 1.319, 22.602], [3.369, 9.469, 14.336], [3.609, 6.199, 16.864], [5.742, 1.317, 22.652], [8.552, 4.821, 22.599], [5.162, 3.628, 17.843], [0.812, 3.068, 20.84], [3.307, 8.318, 22.603], [2.429, 9.43, 16.254], [1.338, 9.569, 13.896], [0.455, 9.487, 15.851], [9.846, 10.066, 22.228], [9.868, 0.73, 15.14], [3.479, 2.673, 18.522], [3.302, 1.324, 22.598], [9.096, 9.336, 16.838], [7.179, 1.319, 21.129], [2.1, 3.161, 17.278], [3.343, 6.567, 20.643], [7.132, 1.781, 16.282], [8.558, 8.32, 22.602], [3.129, 2.677, 12.953], [1.892, 1.774, 15.068], [3.299, 4.822, 22.603], [5.741, 4.817, 22.653], [3.337, 3.075, 20.643], [5.207, 4.856, 16.083], [4.596, 6.568, 22.228], [7.812, 7.79, 17.119], [1.93, 4.819, 21.127], [7.274, 3.157, 17.828], [9.667, 5.002, 18.89], [2.56, 10.004, 18.215], [6.062, 3.068, 20.839], [9.849, 6.568, 22.224], [6.963, 1.281, 18.955], [7.044, 8.361, 18.985], [4.349, 0.882, 17.904], [7.46, 4.82, 19.05], [8.588, 3.067, 20.645], [0.54, 2.354, 16.44], [7.921, 0.176, 15.638], [7.179, 4.819, 21.128], [10.104, 4.228, 13.175], [8.591, 10.067, 20.644], [0.492, 4.819, 22.65], [0.687, 0.411, 17.413], [5.902, 10.103, 18.539], [0.492, 1.317, 22.656], [5.748, 8.32, 22.654], [6.065, 10.067, 20.836], [4.591, 3.069, 22.226], [4.322, 8.69, 18.002], [1.716, 8.437, 18.978], [6.067, 6.57, 20.842], [4.599, 10.067, 22.227], [0.815, 10.069, 20.84], [3.342, 10.065, 20.645], [1.109, 4.981, 19.029], [8.592, 6.57, 20.642], [4.245, 10.379, 10.268], [1.934, 8.32, 21.128], [1.928, 1.319, 21.129], [2.172, 1.283, 19.146], [3.718, 9.009, 12.428], [0.818, 6.57, 20.834], [5.94, 6.792, 17.083], [9.842, 3.067, 22.229], [0.051, 3.988, 15.091], [7.183, 8.319, 21.13], [0.498, 8.317, 22.651], [6.586, 9.622, 16.764], [4.193, 0.764, 14.543], [7.612, 7.521, 15.132], [5.238, 1.55, 16.042], [10.008, 10.145, 19.085], [5.088, 5.693, 12.22], [9.453, 3.351, 17.718], [0.528, 6.088, 12.563], [6.103, 6.369, 18.959], [0.15, 7.852, 13.372], [7.081, 4.436, 16.322], [7.194, -0.122, 13.847], [9.895, 5.846, 15.682], [0.052, 0.474, 13.266], [2.231, 6.535, 18.483]]}, "run_times": ["melt and quench of 2 cells with the learned potential PET-MAD, 64 runs (158 atoms): 2,810 to 4,881 s each on 4 vCPUs (AMD EPYC, Intel Xeon).", "r²SCAN relaxation, 128 runs (158 atoms): 86 to 916 s each on 16 vCPUs (AMD EPYC, Intel Xeon).", "HSE06 single point, 4 runs (158 atoms): 367 to 1,049 s each on 16 vCPUs (AMD EPYC, Intel Xeon)."]}